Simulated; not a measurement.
{"formula": "NaNbS2", "space_group": "P6_3/mmc", "property": "elastic stiffness", "method": {"name": "r²SCAN, from the stresses under strains of about 1% with the atoms relaxed, at 0 K", "program": "dft", "known_error": "In our tests of r²SCAN on semiconductors and insulators without moments, the bulk modulus was typically 6% from the measured one (167 crystals), and the shear modulus 4%, mostly too high (57)."}, "notes": ["The constants are the independent ones, in Voigt's notation, with x along a and y in the plane of a and b.", "The first three moduli are a polycrystal's, as Hill's means of Reuss's and Voigt's bounds, and they give the sound speeds and the Debye temperature. The hydrostatic bulk modulus is a single crystal's, in the limit of zero pressure. The minimum conductivity is Cahill's estimate of what vibrations alone would carry in the same solid fully disordered, at high temperature, and isn't the crystal's.", "An elastically stable crystal can still have unstable vibrations."], "structure": {"cell": {"a": 3.416, "c": 14.148}, "sites": [["Na", "2a", 0, 0, 0], ["Nb", "2b", 0, 0, 0.25], ["S", "4f", "1/3", "2/3", 0.1402]], "relaxed_in": "r²SCAN", "starting_structure": "a measured one from the Crystallography Open Database"}, "values": {"bulk_modulus_GPa": 83.4, "shear_modulus_GPa": 54.6, "young_modulus_GPa": 134, "poisson_ratio": 0.23, "elastically_stable": true, "elastic_constants_GPa": {"C11": 176, "C12": 54.1, "C13": 37.1, "C33": 148, "C44": 45.9}, "density_g_per_cm3": 4.18, "hydrostatic_bulk_modulus_GPa": 82.7, "bulk_modulus_bounds_GPa": [82.7, 84.0], "shear_modulus_bounds_GPa": [53.9, 55.2], "universal_anisotropy_index": 0.14, "bulk_over_shear_modulus": 1.53, "young_moduli_along_x_y_z_GPa": [154, 154, 136], "linear_compressibilities_along_x_y_z_per_TPa": [3.55, 3.55, 4.99], "longitudinal_sound_speed_km_per_s": 6.11, "transverse_sound_speed_km_per_s": 3.61, "mean_sound_speed_km_per_s": 4.0, "debye_temperature_K": 456, "minimum_lattice_thermal_conductivity_W_per_m_K": 1.1}, "ground_state": {"method": "r²SCAN", "program": "dft", "energy_above_hull_meV_per_atom": 0, "magnetic_order": "none"}, "notes_on_the_results": {"notes": ["The remaining notes are on the crystal's structure and ground state.", "At its size, the gap in r²SCAN is typically 20 to 40% too narrow, by our tests, and can be under half the real one."]}, "run_times": {"this_property": ["r²SCAN relaxation in a fixed cell for the elastic constants, 3 runs (8 atoms, 432 k-points): from 14 s (1 step) to 25 s (3 steps) on 4 vCPUs (AMD EPYC), summing to 56 s.", "r²SCAN relaxation in a fixed cell for the elastic constants, 2 runs (8 atoms, 432 k-points, 3 steps): 10 to 12 s each on 16 vCPUs (AMD EPYC).", "Together these used 9.6 vCPU-minutes."]}}